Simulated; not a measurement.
{"formula": "Ba7Ga4Sb9", "space_group": "Pmmn", "property": "surface energy and work function", "of": {"face": "(0 1 0)", "termination": "Ba, with Sb at 0.79 Å and 2 Sb at 2.78 Å beneath it as cut"}, "method": {"name": "r²SCAN+rVV10 on a slab", "program": "dft", "known_error": "In our r²SCAN tests, work functions were 0.2 eV too low on average and up to 0.7 (37 faces of 16 crystals), and five elements' mean surface energies within 21% of measurement; compounds' are untested."}, "notes": ["The surface stress is rough: in our test on one face of a metal, it went from 0.8 to 1.9 N/m with the mesh and the thickness.", "The cut isn't flat, but goes round some atoms.", "The slab is bare and stoichiometric. A learned potential (PET-OMat) chose its cut and starting positions, from which r²SCAN+rVV10 relaxed it. A reconstruction may have been missed, and no other thickness was tried.", "The values leave out spin–orbit coupling."], "values": {"surface_energy_J_per_m2": 0.6, "work_function_eV": 2.67, "tensile_surface_stress_averaged_over_directions_N_per_m": 0.6, "outer_atoms_move_out_from_slab_middle_A": {"Ba": -0.41}}, "structure": {"origin_choice": 2, "cell": {"a": 10.848, "b": 18.107, "c": 7.133}, "sites": [["Ba", "2a", 0.25, 0.25, 0.0784], ["Ba", "4e", 0.25, 0.5355, 0.0398], ["Ba", "8g", 0.0214, 0.626, 0.5427], ["Ga", "4e", 0.25, 0.1231, 0.7417], ["Ga", "4f", 0.5697, 0.25, 0.9425], ["Sb", "2a", 0.25, 0.25, 0.5452], ["Sb", "2b", 0.25, 0.75, 0.3271], ["Sb", "2b", 0.25, 0.75, 0.79], ["Sb", "4e", 0.25, 0.008, 0.52], ["Sb", "8g", 0.0402, 0.118, 0.9542]], "relaxed_in": "r²SCAN+rVV10", "starting_structure": "a calculated one from the Materials Project", "slab": {"atoms": 40, "thickness_A": 18.1, "surface_cell": {"a": 7.13, "b": 10.85, "gamma": 90.0}}}, "ground_state": {"method": "r²SCAN+rVV10", "program": "dft", "energy_above_hull_meV_per_atom": 0, "magnetic_order": "none"}, "notes_on_the_results": {"notes": ["The cut breaks 10.3 Ba–Sb (3.47 to 3.49 Å) bonds per nm², besides 2.6 Ba–Sb (4.27 Å) contacts, for the two new faces together."]}, "run_times": {"this_property": ["The learned potential PET-OMat, first guess at the structure, which DFT may not use (40 atoms): 8 s on 4 vCPUs (AMD EPYC).", "The learned potential PET-OMat, screening and relaxations of candidate slabs, 4 runs: from 92 s (at most 112 atoms, 1 face) to 6.0 min (at most 112 atoms, 11 faces) on 16 vCPUs, summing to 15 min.", "r²SCAN+rVV10 relaxation in a fixed cell, 4 runs (cell with vacuum): from 91 s (40 atoms, 24 k-points, 5 steps) to 3.1 min (80 atoms, 8 k-points, 8 steps) on 16 vCPUs (AMD EPYC), summing to 8.4 min.", "r²SCAN+rVV10 single point, 7 runs: from 28 s (40 atoms, 40 k-points, cell with vacuum) to 94 s (80 atoms, 15 k-points, cell with vacuum) on 16 vCPUs (AMD EPYC), summing to 8.0 min.", "r²SCAN+rVV10 single point with band energies (80 atoms, 15 k-points, bands at 9 k-points, cell with vacuum): 3.1 min on 16 vCPUs (AMD EPYC).", "Together these used 9.1 vCPU-hours.", "These runs were for 4 cuts of its faces together."]}}